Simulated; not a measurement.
{"formula": "NiIr2", "space_group": "P-3m1", "property": "relaxed structure and formation energy", "method": {"name": "r²SCAN", "program": "our DFT code", "known_error": "On magnetic metals in our tests, it missed measured formation enthalpies by 0.08 eV per atom and volumes by 2% on average. Its competing phases and elements may have used one too. Put on one zero, their energies agreed within 0.13 meV per atom in nine of ten, but about one magnetic run in fifty ended in another state."}, "notes": ["A learned potential took the relaxation's first steps, and DFT finished it. No distortion of lower symmetry was looked for, except any that an order of spins or orbitals brings, so the crystal may be unstable against one.", "The values with spin–orbit coupling rest on a further run, with no atom moved and the spins started along c. All the others leave it out. In our tests on six compounds, our DFT code and VASP differed by 0.01 eV per atom on average in the coupling's effect on the formation energy.", "The hull is built from a list of measured and predicted phases of these elements, in the same method. Most of those were relaxed by a learned potential and then loosely by DFT, which in a few left the potential's cell as it was.", "In our tests the cohesive energies of 22 transition metals missed by 0.4 eV per atom on average, and a compound carries its elements' errors in proportion.", "The states at the Fermi level are averaged over about 0.1 eV.", "The formation energy is relative to ferromagnetic fcc Ni and fcc Ir.", "r²SCAN can give a metal moments that are too large, or that the real one lacks, and can choose the wrong order."], "caution": "Some of these results are doubtful; see the notes after them.", "structure": {"cell": {"a": 2.68, "c": 6.362}, "sites": [["Ni", "1a", 0, 0, 0], ["Ir", "2d", "1/3", "2/3", 0.3243]], "relaxed_in": "r²SCAN", "before_relaxation": {"source": "a calculated one from the Alexandria database", "space_group": "P-3m1", "cell": {"a": 2.702, "c": 6.415}, "sites": [["Ni", "1a", 0, 0, 0], ["Ir", "2d", "1/3", "2/3", 0.3252]]}}, "values": {"formation_energy_eV_per_atom": 0.029, "energy_above_hull_meV_per_atom": 43, "cohesive_energy_eV_per_atom": 6.27, "band_gap_eV": 0.0, "states_at_fermi_level_per_eV_per_atom": 1.06, "unenhanced_sommerfeld_coefficient_mJ_per_K2_per_mol_of_atoms": 2.49, "density_g_per_cm3": 18.6, "volume_Å3_per_atom": 13.19, "magnetic_order": "antiferromagnetic", "kind_of_order_is_decided_in_this_method": false, "net_moment_μB_per_formula_unit": 0.0, "formation_energy_with_spin_orbit_eV_per_atom": 0.017, "band_gap_with_spin_orbit_eV": 0.0, "states_at_fermi_level_with_spin_orbit_per_eV_per_atom": 1.09, "dimensions_of_bonding": 3, "is_polar": false, "nearest_neighbours_Å": {"Ni–Ir": 2.58}, "neighbours": {"Ni": "6 Ir at 2.58 Å and 6 Ni at 2.68 Å [cuboctahedron]", "Ir": "3 Ni at 2.58 Å and 9 Ir (6 at 2.68 and 3 at 2.72 Å) [cuboctahedron]"}, "lowest_mixture_of_other_formulas": [{"formula": "NiIr", "space_group": "I4_1/amd", "share_of_atoms": 0.667, "formation_energy_eV_per_atom": -0.021, "structure_is_from": "Alexandria"}, {"formula": "Ir", "share_of_atoms": 0.333}], "energy_above_that_mixture_meV_per_atom": 43}, "notes_on_the_results": {"notes": ["Another structure of this formula, one from Alexandria in space group Immm, lies 36 meV per atom below the crystal. That structure has a formation energy of −0.007 eV per atom and 13.0 Å³ per atom, and is listed with 3 atoms in its primitive cell. On its own mesh of k-points, that structure's gap is zero in r²SCAN.", "The magnetic order is undecided, since the lowest states are too close to rank with confidence."]}, "run_times": {"relaxation_and_ground_state": ["The learned potential PET-OMat, first guess at the structure, which DFT may not use (3 atoms): 14 s on 4 vCPUs (AMD EPYC).", "Our DFT code, r²SCAN single point, 8 runs: from 7 s (3 atoms, 882 k-points, light settings) to 21 s (6 atoms, 576 k-points, spin-polarised, light settings) on 4 vCPUs (AMD EPYC), summing to 97 s.", "Our DFT code, r²SCAN single point, 2 runs (spin-polarised): 14 s (12 atoms, 288 k-points, light settings) and 14 s (6 atoms, 3,042 k-points) on 16 vCPUs (AMD EPYC).", "Our DFT code, r²SCAN relaxation (3 atoms, 1,125 k-points, spin-polarised, 5 steps): 14 s on 4 vCPUs (AMD EPYC).", "Our DFT code, r²SCAN relaxation, 3 runs (spin-polarised, 5 steps): from 19 s (3 atoms, 6,468 k-points) to 27 s (6 atoms, 3,042 k-points) on 16 vCPUs (AMD EPYC), summing to 69 s.", "Our DFT code, r²SCAN single point, 2 runs (12 atoms, 288 k-points, spin-polarised, light settings): 44 to 49 s each on 16 vCPUs (AMD EPYC).", "Our DFT code, r²SCAN single point with band energies (6 atoms, 3,042 k-points, bands at 308 k-points, spin-polarised): 29 s on 16 vCPUs (AMD EPYC).", "Our DFT code, r²SCAN single point with density of states (6 atoms, 288 k-points, 2,304-point k-mesh for the density of states, spin-polarised): 7 s on 16 vCPUs (AMD EPYC).", "Our DFT code, r²SCAN+SOC single point with density of states (6 atoms, 288 k-points, 2,304-point k-mesh for the density of states): 70 s on 16 vCPUs (AMD EPYC).", "Together these used 87 vCPU-minutes."]}}